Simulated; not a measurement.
{"formula": "Y4N2S3", "space_group": "Pnnm", "property": "point defect", "of": {"defect": "interstitial Y"}, "method": {"name": "r²SCAN supercell at one k-point, searched from several starting structures in PBEsol, relaxed in VASP, given its energies by single points in our DFT code, corrected for its size, and set against HSE06's band edges", "program": "VASP 6.6.1 for the supercells' structures, with our DFT code for their energies, our DFT code for the band edges and the permittivity, and pydefect 0.10.1 for the correction", "known_error": "This sort of defect wasn't checked systematically, but donors' levels deeper than 0.1 eV were 0.4 eV from measured ones on average, and anion vacancies' 0.6 eV; formation energies were 0.5 eV off for Schottky and Frenkel pairs, nearly all in halides, and a like calculation of neutral oxygen vacancies was 0.8 eV off. All those tests but the oxygen vacancies' had VASP's energies for the supercells, and not our DFT code's. The cells weren't relaxed again in our DFT code, which would usually change the energies only slightly."}, "notes": ["Charges from +3 to +1 were calculated, in a supercell of 72 atoms whose images lie 10.1 Å apart. There, at one mean-value k-point, away from Γ, VASP relaxed eight defect structures with PBEsol, and then, with r²SCAN, the best at each charge that the defect held. A relaxation stops, often at its first step in the second functional, once it is predicted to gain under 4 meV more in the first or 8 meV in the second, and that gain is counted. One that runs out of steps may have up to 50 meV left. The size correction (after Kumagai and Oba) uses a static permittivity of 14.9 to 16.5 by axis.", "The remaining notes are on the crystal's structure and ground state.", "The gap in r²SCAN is typically 20 to 30% too narrow, by our tests."], "caution": "Some of these results are doubtful; see the notes after them.", "values": {"host_band_gap_eV": 2.13, "stable_charges": [3, 2], "further_charges_may_be_stable": true, "transition_levels": [{"charges": "+3/+2", "above_valence_band_eV": null, "below_conduction_band_eV": null}], "formation_energy_with_fermi_level_at_valence_band_top_eV": {"+3": -1.28, "+2": null}, "formation_energy_with_fermi_level_in_mid_gap_eV": 1.91, "growth_for_these_energies": {"favours_the_defect": "most", "chemical_potentials_from_elements_at_0_K_eV": {"Y": -1.81}, "in_equilibrium_with": ["the phases into which the crystal would decompose, in its place", "solid YN from the Materials Project", "solid Y₃NS₃ (structure by analogy)", "solid Y₅S₆ from Alexandria"]}, "opposite_growth": {"chemical_potentials_from_elements_at_0_K_eV": {"Y": -2.89}, "in_equilibrium_with": ["the phases into which the crystal would decompose, in its place", "N₂ gas at 1000 K and 1 bar", "solid YN from the Materials Project"], "adds_to_formation_energy_eV": 1.07}}, "structure": {"cell": {"a": 6.567, "b": 14.654, "c": 3.807}, "sites": [["Y", "4g", 0.213, 0.4366, 0], ["Y", "4g", 0.2849, 0.1552, 0], ["N", "4g", 0.1231, 0.5835, 0], ["S", "2a", 0, 0, 0], ["S", "4g", 0.2974, 0.7972, 0]], "relaxed_in": "r²SCAN", "starting_structure": "a calculated one from the Materials Project"}, "ground_state": {"method": "r²SCAN", "program": "our DFT code", "energy_above_hull_meV_per_atom": 42, "magnetic_order": "none"}, "notes_on_the_results": {"notes": ["Aligned by the mean electrostatic potential, HSE06's valence-band top lies 0.49 eV below r²SCAN's, and its conduction-band bottom 0.13 eV above r²SCAN's, whose gap is 1.51 eV with the supercell's settings. Unless it is said below, a deep level stays put while those edges move, so its depth changes by that edge's shift.", "The formation energies and levels are from single points in our DFT code with r²SCAN, at the same k-point, on the structures that VASP relaxed: the perfect cell's and the defect's at charges of +3, +2 and +1. The elements' energies are our DFT code's too, as the chemical potentials are. The structures, the spins, the orbitals that decide which states count, the trapped electron's binding and the band masses are VASP's. So are r²SCAN's own gap and band edges above.", "The level (+3/+2) isn't settled: at a charge of +2, the search for a trapped electron found only one that has at most a quarter of its orbital on any one atom, and whose depth this method can't give. It isn't known whether the defect can turn negative. At a charge of +1 the electron has a wide orbital made of the band's own states, so that electron's energy is counted from the conduction-band bottom, and moves with it from r²SCAN to HSE06.", "At a charge of +3, it has 1 N at 2.18 Å and 3 S at 2.53 to 2.65 Å, and 2 S atoms have moved 0.7 to 0.8 Å off their sites. At a charge of +1, it has 1 N at 2.23 Å and 5 S at 2.69 to 2.88 Å.", "These energies put the crystal 20 meV per atom above its competing phases of other formulas, which is within the functional's error, so it is taken as level with them, which narrows the chemical potentials' range or fixes them. From its element at 0 K, whatever else that would form, it costs 1.81 eV less.", "These further numbers aren't settled. A state at a charge of +2 isn't counted, since a carrier might trap itself more deeply. If it is counted, then by r²SCAN's own states, at +3, +2 and +1, (+3/+2) lies 0.29 eV below the conduction-band bottom, and (+2/+1) lies 0.05 eV below the conduction-band bottom. A carrier in a wide orbital is counted from its band edge there, and moves with it from r²SCAN to HSE06. The energy of an electron in a wide orbital depends on the cell. At its one k-point, the perfect crystal's lowest empty level lies 0.25 eV above the conduction-band bottom. At a charge of +2 the search for a trapped electron found one that is bound by 0.35 eV, but only 14% of it lies on its leading atom. The distortion that traps the electron costs 0.39 eV, so that its light would peak at 1.39 eV. With a calculated band mass of 0.89 free-electron masses, a hydrogen-like model would bind the electron at a charge of 0 by roughly 0.051 eV.", "Whether a charge more negative than +2 is stable isn't known, since that turns on an energy that this method can't give.", "These numbers aren't settled, and are only for information. With the Fermi level at the valence-band top, the formation energy came out at 0.60 eV or less at a charge of +2, 2.64 eV at +1 and 4.71 eV or less at 0. A bound isn't a run's energy, but that of the next charge with a weakly bound carrier added.", "N₂ is taken as no richer than at 1000 K and 1 bar, and all else is at 0 K. With the Fermi level less than 0.43 eV above the valence-band top its energy is below zero, so it would form until it had pushed the Fermi level back.", "Only its likeliest places were calculated, so a lower one may have been missed. Only the nearest neighbours are listed, so longer bonds may be left out. Where Y has a partly filled d shell, its levels are less sure, since r²SCAN misplaces such a shell.", "The remaining notes are on the crystal's structure and ground state.", "The crystal lies 42 meV per atom above another structure of this formula, one from the Materials Project in space group C2/m."]}, "run_times": {"this_property": ["Our DFT code, r²SCAN single point (18 atoms, 24 k-points): 20 s on 4 vCPUs (Intel Xeon).", "Our DFT code, HSE06 single point with band energies (18 atoms, 40 k-points, bands at 3 k-points): 3.3 min on 16 vCPUs (Intel Xeon).", "Our DFT code, r²SCAN single point with band energies (18 atoms, 64 k-points, bands at 4 k-points): 29 s on 4 vCPUs (Intel Xeon).", "Our DFT code, r²SCAN DFPT Γ-point phonons, permittivity and Born charges with their ground state (18 atoms, 40 k-points, further k-points of its own for the field's response): 53 s on 16 vCPUs (Intel Xeon).", "pydefect, finite-size charge corrections, 14 runs: 2 to 3 s each on 4 vCPUs (AMD EPYC), summing to 30 s.", "Our DFT code, r²SCAN single point, 4 runs (1 k-point): from 45 s (73 atoms, charged cell) to 80 s (73 atoms, spin-polarised, charged cell) on 4 vCPUs (Intel Xeon), summing to 3.9 min.", "Its runs, timed or not, include those on the perfect crystal, and any on an element, but not those behind its hull of competing phases."]}}